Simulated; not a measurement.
{"formula": "CuAlBr3Cl", "space_group": "P1", "property": "relaxed structure and formation energy", "method": {"name": "r²SCAN+rVV10", "program": "dft"}, "notes": ["A learned potential took the relaxation's first steps, and DFT finished it. No distortion of lower symmetry was looked for, except any that an order of spins or orbitals brings, so the crystal may be unstable against one.", "The hull is built from a list of measured and predicted phases of these elements, in the same method. Most of those were relaxed by a learned potential and then loosely by DFT, which in a few left the potential's cell as it was.", "In our tests the cohesive energies of 22 transition metals missed by 0.4 eV per atom on average, and a compound carries its elements' errors in proportion.", "A label such as Br1 counts that element's sites, in the structure's order.", "The formation energy is relative to fcc Cu, fcc Al, solid Br₂ and Cl₂ molecules.", "Our list of phases has no other structure of this formula, so none was compared.", "r²SCAN binds monovalent Cu in halides too weakly against divalent Cu and the metal, by 0.3 to 0.5 eV for each Cu atom in our tests against measurement. So it makes the real CuCl, CuBr and CuI unstable, and halides with less Cu too stable.", "r²SCAN+rVV10 puts Cu's and Ag's filled d levels too high, so such a compound's gap is typically 1 to 2 eV too narrow, and can close."], "structure": {"cell": {"a": 5.53, "b": 5.552, "c": 6.504, "alpha": 115.27, "beta": 114.69, "gamma": 89.6}, "sites": [["Cu", "1a", 0, 0, 0], ["Al", "1a", 0.2425, 0.7565, 0.5098], ["Br", "1a", 0.3744, 0.3961, 0.2604], ["Br", "1a", 0.6011, 0.1299, 0.7543], ["Br", "1a", 0.8692, 0.8694, 0.2582], ["Cl", "1a", 0.1369, 0.647, 0.748]], "relaxed_in": "r²SCAN+rVV10", "before_relaxation": {"source": "a calculated one from the Open Quantum Materials Database", "space_group": "P1", "cell": {"a": 6.002, "b": 6.027, "c": 6.614, "alpha": 116.91, "beta": 115.77, "gamma": 90.16}, "sites": [["Cu", "1a", 0, 0, 0], ["Al", "1a", 0.2456, 0.7518, 0.5105], ["Br", "1a", 0.3436, 0.3935, 0.2533], ["Br", "1a", 0.605, 0.0955, 0.7545], ["Br", "1a", 0.9025, 0.8588, 0.2568], ["Cl", "1a", 0.1417, 0.6724, 0.7516]]}}, "values": {"formation_energy_eV_per_atom": -1.078, "energy_above_hull_meV_per_atom": 14, "cohesive_energy_eV_per_atom": 3.35, "band_gap_eV": 2.94, "gap_is_direct": false, "least_direct_gap_eV": 2.97, "density_g_per_cm3": 3.78, "volume_Å3_per_atom": 26.74, "magnetic_order": "none", "dimensions_of_bonding": 3, "is_polar": true, "nearest_neighbours_Å": {"Al–Cl": 2.16, "Al–Br": 2.32, "Cu–Cl": 2.32}, "neighbours": {"Cu": "1 Cl at 2.32 Å and 3 Br at 2.44 Å [CuClBr₃ tetrahedron, angles 105 to 114°]", "Al": "1 Cl at 2.16 Å and 3 Br at 2.32 Å [AlClBr₃ tetrahedron]", "Br1": "1 Al at 2.32 Å and 1 Cu at 2.44 Å (Al–Br–Cu 109°)", "Br2": "1 Al at 2.32 Å and 1 Cu at 2.44 Å (Al–Br–Cu 108°)", "Br3": "1 Al at 2.32 Å and 1 Cu at 2.44 Å (Al–Br–Cu 108°)", "Cl": "1 Al at 2.16 Å and 1 Cu at 2.32 Å (Al–Cl–Cu 111°)"}, "shortest_distances_of_other_pairs_Å": {"Cu–Al": 3.7}, "lowest_mixture_of_other_formulas": [{"formula": "CuAlBr4", "space_group": "P-42c", "share_of_atoms": 0.667, "formation_energy_eV_per_atom": -0.961, "structure_is_from": "the Materials Project"}, {"formula": "AlCl3", "space_group": "C2/m", "share_of_atoms": 0.222, "formation_energy_eV_per_atom": -1.856, "structure_is_from": "the Materials Project"}, {"formula": "Cu3Br4", "space_group": "P-43m", "share_of_atoms": 0.097, "formation_energy_eV_per_atom": -0.405, "structure_is_from": "OQMD"}, {"formula": "Cu", "share_of_atoms": 0.014}], "energy_above_that_mixture_meV_per_atom": 14}, "measured": ["Measured on CuAlBr3Cl (alloy, P-42c): optical gap 4.39 eV (diffuse reflectance onset)."], "notes_on_the_results": {"notes": ["Through its 3 Br and 1 Cl, Cu shares corners with 4 Al. Through its 3 Br and 1 Cl, Al shares corners with 4 Cu.", "No moments survive from a start with parallel spins.", "The band gap is indirect, from the zone-boundary point k = (0.5, −0.5, 0) to Γ. The least direct gap lies at Γ. Here k is in the reciprocal axes of the conventional cell."], "on_the_method": {"known_error": "On compounds with a large volume per atom in our tests, it missed measured formation enthalpies by 0.06 eV per atom and volumes by 1.7% on average. Its competing phases and elements may have used any of our builds. Put on one zero, their energies agreed within 0.13 meV per atom in nine of ten, but about one magnetic run in fifty ended in another state."}}, "run_times": {"relaxation_and_ground_state": ["The learned potential PET-MAD, first guess at the structure, which DFT may not use (6 atoms): 10 s on 4 vCPUs (Intel Xeon).", "r²SCAN+rVV10 single point (6 atoms, 4×4×4 k-mesh, spin-polarised): 13 s on 4 vCPUs (AMD EPYC).", "r²SCAN+rVV10 single point (6 atoms, 294 k-points): 9 s on 16 vCPUs (AMD EPYC).", "r²SCAN+rVV10 relaxation (6 atoms, 4×4×4 k-mesh, 6 steps): 9 s on 16 vCPUs (AMD EPYC).", "r²SCAN+rVV10 single point with band energies (6 atoms, 4×4×4 k-mesh, bands at 246 k-points): 8 s on 16 vCPUs (AMD EPYC).", "r²SCAN+rVV10 single point with band energies (6 atoms, 4×4×4 k-mesh, bands at 51 k-points): 13 s on 4 vCPUs (AMD EPYC).", "Together these used 9.3 vCPU-minutes."]}}